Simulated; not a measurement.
{"formula": "NbMoPt14", "space_group": "P4/mmm", "property": "relaxed structure and formation energy", "method": {"name": "r²SCAN", "program": "our DFT code", "known_error": "On alloys and other crystals with few anions or none in our tests, it missed measured formation enthalpies by 0.05 eV per atom and volumes by 1.5% on average. Its competing phases and elements may have used any of our builds. Put on one zero, their energies agreed within 0.13 meV per atom in nine of ten, but about one magnetic run in fifty ended in another state."}, "notes": ["A learned potential took the relaxation's first steps, and DFT finished it. No distortion of lower symmetry was looked for, except any that an order of spins or orbitals brings, so the crystal may be unstable against one.", "The values with spin–orbit coupling rest on a further run, with no atom moved. All the others leave it out. In our tests on six compounds, our DFT code and VASP differed by 0.01 eV per atom on average in the coupling's effect on the formation energy.", "The hull is built from a list of measured and predicted phases of these elements, in the same method. Most of those were relaxed by a learned potential and then loosely by DFT, which in a few left the potential's cell as it was.", "In our tests the cohesive energies of 22 transition metals missed by 0.4 eV per atom on average, and a compound carries its elements' errors in proportion.", "The states at the Fermi level are averaged over about 0.1 eV.", "A label such as Pt1 counts that element's sites, in the structure's order.", "The formation energy is relative to bcc Nb, bcc Mo and fcc Pt.", "Our list of phases has no other structure of this formula, so none was compared."], "structure": {"cell": {"a": 5.567, "c": 7.932}, "sites": [["Nb", "1a", 0, 0, 0], ["Mo", "1c", 0.5, 0.5, 0], ["Pt", "1b", 0, 0, 0.5], ["Pt", "1d", 0.5, 0.5, 0.5], ["Pt", "2e", 0, 0.5, 0.5], ["Pt", "2f", 0, 0.5, 0], ["Pt", "8r", 0.2511, 0.2511, 0.2417]], "relaxed_in": "r²SCAN", "before_relaxation": {"source": "a calculated one from the Alexandria database", "space_group": "P4/mmm", "cell": {"a": 5.641, "c": 7.906}, "sites": [["Nb", "1a", 0, 0, 0], ["Mo", "1c", 0.5, 0.5, 0], ["Pt", "1b", 0, 0, 0.5], ["Pt", "1d", 0.5, 0.5, 0.5], ["Pt", "2e", 0, 0.5, 0.5], ["Pt", "2f", 0, 0.5, 0], ["Pt", "8r", 0.2512, 0.2512, 0.2427]]}}, "values": {"formation_energy_eV_per_atom": -0.293, "energy_above_hull_meV_per_atom": 38, "cohesive_energy_eV_per_atom": 6.02, "band_gap_eV": 0.0, "states_at_fermi_level_per_eV_per_atom": 0.82, "unenhanced_sommerfeld_coefficient_mJ_per_K2_per_mol_of_atoms": 1.94, "density_g_per_cm3": 19.72, "volume_Å3_per_atom": 15.36, "magnetic_order": "none", "formation_energy_with_spin_orbit_eV_per_atom": -0.275, "band_gap_with_spin_orbit_eV": 0.0, "states_at_fermi_level_with_spin_orbit_per_eV_per_atom": 0.9, "dimensions_of_bonding": 3, "is_polar": false, "nearest_neighbours_Å": {"Mo–Pt": 2.74, "Nb–Pt": 2.75, "Pt–Pt": 2.75}, "neighbours": {"Nb": "12 Pt (8 at 2.75 and 4 at 2.78 Å) [cuboctahedron]", "Mo": "12 Pt (8 at 2.74 and 4 at 2.78 Å) [cuboctahedron]", "Pt1, Pt2 and Pt3": "12 Pt at 2.78 to 2.85 Å [cuboctahedron]", "Pt4": "8 Pt at 2.75 Å, 2 Nb at 2.78 Å and 2 Mo at 2.78 Å [cuboctahedron]", "Pt5": "1 Mo at 2.74 Å, 10 Pt at 2.75 to 2.85 Å and 1 Nb at 2.75 Å [cuboctahedron]"}, "shortest_distances_of_other_pairs_Å": {"Nb–Mo": 3.94}, "lowest_mixture_of_other_formulas": [{"formula": "NbPt8", "space_group": "I4/mmm", "share_of_atoms": 0.562, "formation_energy_eV_per_atom": -0.415, "structure_is_by_analogy": true}, {"formula": "MoPt8", "space_group": "I4/mmm", "share_of_atoms": 0.281, "formation_energy_eV_per_atom": -0.194, "structure_is_from": "Alexandria"}, {"formula": "MoPt4", "space_group": "I4/m", "share_of_atoms": 0.156, "formation_energy_eV_per_atom": -0.279, "structure_is_by_analogy": true}], "energy_above_that_mixture_meV_per_atom": 38}, "notes_on_the_results": {"notes": ["No lower state came from starting with parallel or opposed spins. The first, coarse run had moments, which died in the relaxation."]}, "run_times": {"relaxation_and_ground_state": ["The learned potential PET-MAD, first guess at the structure, which DFT may not use (16 atoms): 13 s on 4 vCPUs (AMD EPYC).", "Our DFT code, r²SCAN single point, 16 runs (16 atoms): from 15 s (200 k-points, light settings) to 58 s (150 k-points, spin-polarised, light settings) on 4 vCPUs (Intel Xeon), summing to 9.0 min.", "Our DFT code, r²SCAN single point, 4 runs: from 23 s (32 atoms, 100 k-points, spin-polarised, light settings) to 33 s (32 atoms, 96 k-points, spin-polarised, light settings) on 16 vCPUs (Intel Xeon), summing to 1.7 min.", "Our DFT code, r²SCAN relaxation, 3 runs (16 atoms, 4 steps): from 35 s (150 k-points, spin-polarised) to 46 s (864 k-points) on 16 vCPUs (Intel Xeon), summing to 2.0 min.", "Our DFT code, r²SCAN single point with band energies (16 atoms, 245 k-points, bands at 100 k-points): 26 s on 16 vCPUs (Intel Xeon).", "Our DFT code, r²SCAN single point with density of states (16 atoms, 72 k-points, 576-point k-mesh for the density of states): 23 s on 16 vCPUs (Intel Xeon).", "Our DFT code, r²SCAN+SOC single point with density of states (16 atoms, 72 k-points, 576-point k-mesh for the density of states): 51 s on 16 vCPUs (Intel Xeon).", "Together these used 2.1 vCPU-hours."]}}